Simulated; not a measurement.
{"formula": "AgIO2F2", "space_group": "Cmcm", "property": "refractive index and optical absorption", "method": {"name": "r²SCAN+rVV10 by independent particles, moved to HSE06's gap, without excitons, local fields, phonons or spin–orbit coupling", "program": "dft", "known_error": "In our tests on 54 crystals with direct gaps over 1.2 eV, it missed the refractive index measured below the gap by 3% on average, while Abbe numbers were about a quarter too high, and absorption near the edge was often only half the measured."}, "notes": ["Local fields, which are strong in a molecule or a molecular ion, would lower the index most along its bonds, and can halve the birefringence. If p, d or f levels of I form a band edge, spin–orbit coupling mixes them, which can brighten a weak or forbidden transition, though not one that parity forbids, and can shrink the spread between polarisations.", "Coordinates of k are in the reciprocal axes of the conventional cell.", "The remaining notes are on the crystal's structure and ground state.", "r²SCAN+rVV10 puts Cu's and Ag's filled d levels too high, so such a compound's gap is typically 1 to 2 eV too narrow, and can close.", "With spin–orbit coupling a gap in r²SCAN+rVV10 is usually too narrow, so it needn't be nearer the real one than the gap without."], "caution": "Some of these results are doubtful; see the notes after them.", "structure": {"cell": {"a": 7.491, "b": 7.025, "c": 7.397}, "sites": [["Ag", "4a", 0, 0, 0], ["I", "4c", 0, 0.468, 0.25], ["O", "8f", 0, 0.3081, 0.0605], ["F", "8g", 0.2311, 0.9617, 0.25]], "relaxed_in": "r²SCAN+rVV10", "starting_structure": "a calculated one, made by putting other elements into a structure from the Materials Project or the Crystallography Open Database and relaxing it with the learned potential PET-OMat"}, "values": {"refractive_index_at_long_wavelengths": 1.88, "electronic_permittivity": 3.53, "refractive_index_at_589_nm": 1.93, "refractive_index_at_589_nm_by_polarisation": {"along a": 1.88, "along b": 1.88, "along c": 2.02}, "birefringence_at_long_wavelengths": 0.122, "birefringence_at_589_nm": 0.134, "abbe_number": 24, "onset_of_direct_absorption_at_1_per_μm_eV": 4.44, "onset_above_band_gap_eV": 0.18, "onset_of_direct_absorption_at_10_per_μm_eV": 4.61, "direct_absorption_at_589_nm_per_μm": 0, "efficiency_of_an_ideal_solar_cell_0.5_μm_thick_by_direct_absorption_percent": 0.0}, "ground_state": {"method": "r²SCAN+rVV10", "program": "dft", "energy_above_hull_meV_per_atom": 0, "magnetic_order": "none"}, "notes_on_the_results": {"notes": ["Every transition is moved up by 1.23 eV, which makes the least direct gap 4.28 eV, as in HSE06. That is also its band gap, to within 0.02 eV.", "The transition across r²SCAN+rVV10's least direct gap, at the zone-boundary point k = (0.5, 0.5, 0), is forbidden or nearly so: its Kane energy 2|p|²/m is under 0.01 eV. The first transition at that point whose mean Kane energy is 1 eV or more lies 1.19 eV higher.", "Some polarisation reaches 1 per μm at 4.37 eV, and at 4.51 eV all of them do, a spread of 0.14 eV. By axis, it is first reached at 4.47 eV along a, 4.51 eV along b and 4.37 eV along c.", "Up to 11 eV, the mean ε₂, smoothed by 0.1 eV, has peaks of 4.5 at 5.5 eV, 5.1 at 7.5 eV, 2.9 at 9.5 eV and 2.8 at 10.3 eV.", "Spin–orbit coupling, which is left out, narrows the least direct gap by 0.08 eV, and may move the onsets by as much.", "The onsets share the error of HSE06's gap. In our tests on crystals other than halides to which it gave 4 to 6 eV, HSE06 missed 14 measured band gaps by 0.4 eV on average, nearly always too narrow, and 28 edges of absorption by as much, either way."]}, "run_times": {"this_property": ["HSE06 single point with band energies (12 atoms, 32 k-points, bands at 2 k-points): 10 s on 16 vCPUs (AMD EPYC).", "r²SCAN+rVV10 single point with independent-particle optics (12 atoms, 96 k-points, 48-point k-mesh for the optics, 103 bands, k·p interpolation between the k-points): 41 s on 4 vCPUs (Intel Xeon).", "r²SCAN+rVV10 single point with independent-particle optics (12 atoms, 96 k-points, 1 k-point for the optics, 21 empty bands): 38 s on 4 vCPUs (Intel Xeon).", "Together these used 7.9 vCPU-minutes."]}}